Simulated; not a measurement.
{"material": "amorphous SiO₂/largely crystalline HfO₂ with an oxide layer of Pa", "family": "dipole layers between amorphous silica and largely crystalline hafnia", "design": {"dopant": "Pa", "codopant": null, "share": 50}, "added_cations_1e14_per_cm2": {"Pa": 7.26}, "method": "Learned potentials made this structure. NEP89 quenched the two films, and PET-MAD relaxed them, and then, with every mass set to 25 u, melted the middle of the stack at 5000 K, held it at 3200 K for 4.5 ps, cooled it to 1400 K in 9 ps and then to 100 K, and relaxed it. r²SCAN at 500 eV (PAW, Γ point, dipole correction) then relaxed it for up to 12 steps, towards 0.12 eV/Å. Atoms tagged 0 stayed where the potentials put them, and those tagged 2 moved as one body. The undoped stacks' and crystalline oxides' values were calculated beforehand in the DFT code, with the same PAW files. A threshold shift is the vacuum step of a blank, which is the same stack with a layer of HfO₂, less this stack's.", "check_against_measurements": "This method missed its check: for six elements, differences between mean shifts were 0.32 V off, where 0.25 was allowed and predicting no change gives 0.44. That supports a large change's direction, and not its size. The other quantities are unchecked. No measured shift was compared for Pa.", "limits": "There is no silicon channel, gate metal or fixed charge, and the layer was put at the interface by hand. The potentials have no explicit long-range electrostatics. PET-MAD's energies favour large dipoles more than r²SCAN's do, so it probably exaggerates differences between layers. The slab's free faces can set its gap. The melt's height is fixed by an assumed volume for each oxide, which the added thickness mostly repeats.", "note": "This is one small glass. Its step scatters from glass to glass by 0.6 to 1.2 V, depending on the layer, so only the mean of many is a prediction. A state's shares are as the DFT code divides it among the atoms, and another division would give other shares.", "zero_of_the_shifts": "The blank only adds HfO₂ to HfO₂, which should shift nothing, yet its vacuum step lies 0.26 ± 0.05 V from that of the stack with no layer, for an unknown cause. So the zero of these shifts is unsure by about that much, and those from the blank were mostly more negative than the measured ones.", "threshold_shift_of_all_cells_V": {"mean": -0.263, "standard_error": 0.056, "cells": 127, "mean_from_the_stack_with_no_layer": 0.001}, "r2SCAN": {"vacuum_step_hafnia_less_silica_eV": -1.846, "slab_gap_eV": 2.986, "highest_filled_state_shares": {"O": 0.95, "Si": 0.01, "Hf": 0.02, "Pa": 0.02}, "lowest_empty_state_shares": {"O": 0.11, "Si": 0.0, "Hf": 0.01, "Pa": 0.88}, "threshold_shift_V": 0.055, "largest_force_left_eV_per_angstrom": 0.075, "dopants": {"Pa": {"effective_coordination_number": 5.43, "oxygen_bond_angstrom": 2.193, "share_of_its_oxygens_on_Si": 0.26, "share_of_its_oxygens_on_Hf": 0.76}}, "Si_O_Si_bridges": 41, "oxygens_on_one_Si": 14, "O_O_bonds": 0}, "structure_from_the_learned_potentials": {"cell_angstrom": [10.5, 10.5, 30.0], "elements": "O O Si O Si O Si O O O O Si O Si O O Si O O O O O O Si O O O O Si O O O Si Si Si O O Si O O Si O Si O O Si Si O O Si O Si Si O Si Si O O O O O O O O O O O Si O O Si Si Hf O O Hf O Hf Hf O O O O O O Hf O Hf O O O O O Hf Hf O Hf Hf O O Hf Hf O O Hf Hf Hf O O Hf O Hf O O O O O O Hf Hf O O O Hf O Hf O O O O O O O O O O O O Hf O O O Hf Hf Pa Pa O O O O O O Pa O O O O O O O Pa O Pa Pa O O Pa O Pa O O O", "tags": "1110001100010010101011111100111101111010010011000101000010111001101101012222221122122222112122221221112112112121112222121212112111211111211211211111111111111111111111111111", "positions_angstrom": [[7.259, 2.898, 10.572], [10.027, 0.277, 12.514], [9.184, 5.838, 13.97], [10.055, 2.446, 9.19], [4.059, 4.326, 6.24], [10.076, 6.903, 8.031], [2.296, 6.792, 11.009], [6.893, 2.033, 16.453], [9.13, 8.247, 6.153], [6.52, 6.773, 7.994], [8.006, 0.011, 6.085], [4.364, 8.813, 10.641], [5.602, 4.932, 6.174], [1.937, 6.441, 5.932], [1.235, 7.454, 9.973], [5.473, 0.71, 6.822], [7.576, 6.668, 11.429], [7.048, 4.171, 8.226], [5.324, 7.915, 9.751], [9.766, 10.467, 7.938], [8.77, 0.329, 10.35], [3.17, 5.739, 10.162], [3.549, 9.832, 9.705], [3.11, 0.878, 9.762], [4.914, 3.901, 9.792], [8.816, 6.308, 12.429], [3.003, 5.303, 5.394], [2.064, 6.485, 7.557], [8.544, 0.146, 11.94], [4.916, 0.603, 13.743], [2.116, 3.485, 9.546], [7.861, 5.15, 14.67], [3.913, 1.186, 6.666], [3.834, 3.454, 15.062], [6.533, 4.096, 9.775], [5.311, 9.597, 11.674], [6.355, 7.033, 12.447], [9.46, 9.825, 6.448], [7.043, 5.425, 10.542], [7.665, 1.368, 8.279], [1.809, 9.397, 6.189], [7.888, 7.771, 10.237], [6.841, 5.403, 7.171], [6.835, 9.361, 8.198], [7.4, 1.211, 12.495], [0.908, 2.585, 10.155], [6.793, 7.977, 9.053], [0.389, 10.054, 5.664], [3.007, 0.001, 5.956], [3.812, 1.414, 12.773], [3.948, 2.685, 5.947], [3.437, 4.404, 9.316], [1.074, 7.456, 8.392], [0.328, 6.162, 5.627], [9.141, 1.09, 8.954], [9.542, 6.713, 6.505], [2.485, 4.306, 15.422], [3.537, 4.511, 7.72], [3.949, 1.524, 11.089], [2.487, 0.554, 12.977], [0.635, 3.188, 11.626], [3.166, 1.264, 8.112], [1.465, 8.93, 7.752], [9.75, 7.017, 14.937], [3.323, 7.946, 11.516], [2.218, 7.992, 5.427], [7.941, 9.293, 12.62], [7.404, 2.836, 12.2], [8.254, 5.712, 6.391], [1.545, 1.088, 10.151], [6.946, 0.243, 7.328], [10.44, 3.281, 13.111], [9.705, 8.774, 24.169], [2.702, 2.276, 22.6], [7.951, 4.68, 24.596], [7.954, 0.866, 23.081], [9.7, 2.278, 22.597], [4.453, 0.866, 23.084], [9.586, 1.85, 20.381], [4.52, 3.486, 20.506], [2.702, 7.524, 22.584], [0.954, 9.918, 24.601], [6.15, 7.363, 15.006], [7.957, 9.922, 24.602], [9.704, 4.997, 22.781], [6.204, 8.775, 24.173], [6.202, 10.251, 22.792], [0.955, 6.112, 23.064], [0.718, 1.76, 17.528], [1.01, 8.737, 17.578], [4.45, 9.922, 24.606], [7.65, 8.925, 20.15], [9.709, 7.524, 22.581], [2.704, 3.53, 24.182], [6.203, 3.533, 24.177], [7.951, 2.236, 24.553], [9.69, 5.053, 20.123], [9.702, 3.53, 24.179], [9.705, 10.251, 22.785], [4.622, 0.695, 21.036], [2.512, 2.743, 20.401], [4.376, 5.146, 19.118], [4.455, 2.234, 24.557], [10.044, 0.071, 15.562], [2.441, 7.351, 20.495], [0.954, 0.865, 23.079], [9.434, 8.082, 20.544], [0.868, 6.09, 20.975], [0.953, 7.476, 24.54], [3.74, 8.026, 17.654], [0.954, 4.674, 24.597], [5.842, 5.514, 13.869], [3.805, 2.225, 16.145], [1.032, 1.097, 20.918], [6.204, 4.998, 22.776], [7.956, 7.482, 24.535], [6.199, 2.277, 22.597], [2.705, 4.994, 22.783], [9.99, 7.435, 16.997], [7.954, 6.115, 23.062], [8.356, 6.349, 20.967], [4.455, 4.679, 24.598], [3.936, 6.026, 13.655], [2.703, 8.773, 24.172], [0.905, 8.755, 20.502], [6.79, 7.876, 16.823], [0.949, 2.231, 24.554], [4.215, 6.224, 20.831], [0.505, 3.425, 20.243], [6.469, 9.83, 15.674], [6.205, 7.527, 22.583], [5.948, 1.178, 18.93], [8.276, 3.586, 20.617], [2.686, 4.01, 18.729], [9.337, 3.089, 16.126], [5.271, 6.655, 17.84], [4.457, 7.481, 24.535], [7.73, 1.024, 20.974], [6.429, 2.699, 20.293], [2.703, 10.249, 22.788], [8.031, 6.27, 17.102], [2.79, 6.564, 18.684], [4.454, 6.113, 23.062], [0.832, 0.139, 13.892], [0.921, 3.804, 17.015], [2.045, 6.684, 14.348], [3.457, 8.943, 19.634], [0.585, 2.236, 14.14], [3.739, 2.877, 13.529], [1.527, 6.245, 12.291], [6.244, 4.114, 18.664], [1.426, 8.66, 14.131], [5.146, 0.755, 16.817], [3.466, 10.051, 17.068], [8.463, 2.087, 18.564], [6.312, 3.834, 12.821], [9.865, 0.096, 19.165], [3.222, 7.451, 15.871], [0.784, 5.807, 16.664], [5.65, 9.14, 18.053], [5.86, 9.838, 20.228], [9.588, 4.446, 18.211], [9.07, 0.875, 17.036], [7.674, 4.124, 16.905], [8.538, 8.866, 17.149], [8.869, 3.224, 12.735], [1.552, 10.302, 18.897], [9.86, 6.948, 18.991], [6.041, 9.24, 13.572], [10.462, 4.771, 13.878], [2.933, 1.341, 19.121], [5.206, 4.292, 15.409]]}, "structure_after_r2SCAN": {"cell_angstrom": [10.5, 10.5, 30.0], "elements": "O O Si O Si O Si O O O O Si O Si O O Si O O O O O O Si O O O O Si O O O Si Si Si O O Si O O Si O Si O O Si Si O O Si O Si Si O Si Si O O O O O O O O O O O Si O O Si Si Hf O O Hf O Hf Hf O O O O O O Hf O Hf O O O O O Hf Hf O Hf Hf O O Hf Hf O O Hf Hf Hf O O Hf O Hf O O O O O O Hf Hf O O O Hf O Hf O O O O O O O O O O O O Hf O O O Hf Hf Pa Pa O O O O O O Pa O O O O O O O Pa O Pa Pa O O Pa O Pa O O O", "tags": "1110001100010010101011111100111101111010010011000101000010111001101101012222221122122222112122221221112112112121112222121212112111211111211211211111111111111111111111111111", "positions_angstrom": [[7.254, 2.828, 10.543], [10.049, 0.397, 12.524], [9.079, 5.778, 13.783], [10.055, 2.446, 9.19], [4.059, 4.326, 6.24], [10.076, 6.903, 8.031], [2.303, 6.736, 10.941], [6.527, 1.958, 16.111], [9.13, 8.247, 6.153], [6.52, 6.773, 7.994], [8.006, 0.011, 6.085], [4.333, 8.786, 10.637], [5.602, 4.932, 6.174], [1.937, 6.441, 5.932], [1.244, 7.46, 9.963], [5.473, 0.71, 6.822], [7.588, 6.604, 11.305], [7.048, 4.171, 8.226], [5.355, 7.912, 9.798], [9.766, 10.467, 7.938], [8.804, 0.302, 10.331], [3.225, 5.723, 10.108], [3.535, 9.783, 9.67], [3.095, 0.83, 9.734], [4.891, 3.78, 9.774], [8.847, 6.149, 12.211], [3.003, 5.303, 5.394], [2.064, 6.485, 7.557], [8.611, 0.116, 11.904], [4.858, 0.592, 13.802], [2.1, 3.475, 9.574], [7.742, 5.133, 14.454], [3.913, 1.186, 6.666], [3.744, 3.54, 14.868], [6.5, 4.018, 9.746], [5.224, 9.598, 11.708], [6.432, 7.06, 12.36], [9.46, 9.825, 6.448], [6.919, 5.371, 10.523], [7.665, 1.368, 8.279], [1.809, 9.397, 6.189], [7.944, 7.708, 10.154], [6.841, 5.403, 7.171], [6.835, 9.361, 8.198], [7.358, 1.08, 12.466], [0.906, 2.546, 10.153], [6.793, 7.977, 9.053], [0.389, 10.054, 5.664], [3.007, 0.001, 5.956], [3.785, 1.377, 12.743], [3.948, 2.685, 5.947], [3.438, 4.352, 9.304], [1.074, 7.456, 8.392], [0.328, 6.162, 5.627], [9.141, 1.09, 8.954], [9.542, 6.713, 6.505], [2.413, 4.427, 15.154], [3.537, 4.511, 7.72], [3.93, 1.448, 11.075], [2.453, 0.55, 13.019], [0.632, 3.09, 11.654], [3.166, 1.264, 8.112], [1.465, 8.93, 7.752], [9.566, 7.04, 14.662], [3.298, 7.897, 11.495], [2.218, 7.992, 5.427], [8.076, 9.217, 12.518], [7.354, 2.726, 12.168], [8.254, 5.712, 6.391], [1.534, 1.045, 10.13], [6.946, 0.243, 7.328], [10.39, 3.182, 13.098], [9.297, 8.764, 23.728], [2.294, 2.267, 22.16], [7.542, 4.671, 24.155], [7.546, 0.857, 22.64], [9.292, 2.269, 22.157], [4.044, 0.857, 22.643], [9.176, 1.845, 19.938], [4.106, 3.485, 20.099], [2.294, 7.515, 22.143], [0.545, 9.909, 24.16], [5.983, 7.392, 14.81], [7.548, 9.913, 24.161], [9.296, 4.988, 22.341], [5.796, 8.766, 23.732], [5.794, 10.242, 22.351], [0.547, 6.102, 22.623], [0.351, 1.719, 17.242], [0.907, 8.599, 17.232], [4.042, 9.912, 24.166], [7.252, 8.877, 19.713], [9.3, 7.515, 22.141], [2.296, 3.52, 23.741], [5.795, 3.524, 23.736], [7.543, 2.227, 24.112], [9.34, 5.013, 19.696], [9.294, 3.521, 23.739], [9.297, 10.242, 22.345], [4.263, 0.734, 20.606], [2.124, 2.745, 19.973], [3.997, 5.13, 18.714], [4.047, 2.225, 24.117], [9.885, -0.088, 15.394], [2.05, 7.331, 20.063], [0.545, 0.856, 22.639], [9.045, 8.044, 20.108], [0.499, 6.074, 20.554], [0.545, 7.466, 24.099], [3.408, 8.074, 17.298], [0.546, 4.665, 24.157], [5.738, 5.51, 13.615], [3.577, 2.336, 15.953], [0.637, 1.056, 20.466], [5.795, 4.988, 22.335], [7.548, 7.473, 24.094], [5.79, 2.268, 22.156], [2.297, 4.985, 22.343], [9.824, 7.4, 16.684], [7.546, 6.106, 22.621], [7.977, 6.319, 20.511], [4.047, 4.669, 24.157], [3.846, 5.866, 13.39], [2.295, 8.764, 23.731], [0.507, 8.752, 20.076], [6.552, 7.798, 16.664], [0.541, 2.222, 24.114], [3.806, 6.2, 20.431], [0.112, 3.405, 19.932], [6.568, 9.854, 15.493], [5.797, 7.518, 22.142], [5.596, 1.113, 18.536], [7.883, 3.558, 20.173], [2.273, 3.984, 18.301], [8.946, 2.896, 15.778], [4.971, 6.685, 17.601], [4.049, 7.472, 24.094], [7.325, 0.984, 20.54], [6.011, 2.684, 19.878], [2.295, 10.24, 22.347], [7.716, 6.176, 16.851], [2.476, 6.554, 18.271], [4.046, 6.104, 22.622], [0.822, 0.0, 13.901], [0.628, 3.671, 16.507], [1.936, 6.558, 14.16], [3.068, 8.976, 19.266], [0.575, 2.287, 14.26], [3.712, 2.889, 13.371], [1.464, 6.124, 12.151], [5.846, 4.058, 18.279], [1.272, 8.566, 13.909], [4.839, 0.722, 16.401], [3.114, 10.088, 16.606], [8.065, 2.088, 18.15], [6.248, 3.713, 12.76], [9.473, 0.064, 18.732], [3.201, 7.472, 15.47], [0.563, 5.716, 16.3], [5.274, 9.175, 17.665], [5.497, 9.843, 19.856], [9.329, 4.35, 17.778], [8.642, 0.744, 16.675], [7.371, 4.043, 16.59], [8.343, 8.759, 16.978], [8.826, 3.068, 12.721], [1.191, 10.311, 18.563], [9.586, 6.868, 18.621], [6.192, 9.269, 13.473], [10.366, 4.71, 13.812], [2.576, 1.316, 18.734], [5.145, 4.337, 15.256]]}, "run_times": ["melt and quench of 2 cells with the learned potential PET-MAD, 64 runs (172 atoms): 2,159 to 5,336 s each on 4 vCPUs (AMD EPYC, Intel Xeon).", "r²SCAN relaxation, 128 runs (172 atoms): 265 to 5,356 s each on 16 vCPUs (AMD EPYC, Intel Xeon).", "HSE06 single point, 4 runs (172 atoms): 489 to 1,378 s each on 16 vCPUs (AMD EPYC, Intel Xeon)."]}